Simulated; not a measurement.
{"formula": "AgAsF6", "space_group": "R-3", "property": "relaxed structure and formation energy", "method": {"name": "r²SCAN", "program": "dft", "known_error": "On oxides and halides in our tests, it missed measured formation enthalpies by 0.07 eV per atom and volumes by 1% on average. Its competing phases and elements may have used one too. Put on one zero, their energies agreed within 0.13 meV per atom in nine of ten, but about one magnetic run in fifty ended in another state."}, "notes": ["A learned potential took the relaxation's first steps, and DFT finished it. No distortion of lower symmetry was looked for, except any that an order of spins or orbitals brings, so the crystal may be unstable against one.", "The hull is built from a list of measured and predicted phases of these elements, in the same method. Most of those were relaxed by a learned potential and then loosely by DFT, which in a few left the potential's cell as it was.", "In our tests the cohesive energies of 22 transition metals missed by 0.4 eV per atom on average, and a compound carries its elements' errors in proportion.", "The formation energy is relative to fcc Ag, black As (not its usual form) and F₂ molecules.", "r²SCAN puts Cu's and Ag's filled d levels too high, so such a compound's gap is typically 1 to 2 eV too narrow, and can close."], "structure": {"cell": {"a": 5.17, "c": 14.512}, "sites": [["Ag", "3a", 0, 0, 0], ["As", "3b", 0, 0, 0.5], ["F", "18f", 0.0377, 0.292, 0.4306]], "relaxed_in": "r²SCAN", "before_relaxation": {"source": "a calculated one from the Alexandria database", "space_group": "R-3", "cell": {"a": 5.361, "c": 14.876}, "sites": [["Ag", "3a", 0, 0, 0], ["As", "3b", 0, 0, 0.5], ["F", "18f", 0.0169, 0.279, 0.4309]]}}, "values": {"formation_energy_eV_per_atom": -2.079, "energy_above_hull_meV_per_atom": 0, "cohesive_energy_eV_per_atom": 3.46, "band_gap_eV": 2.9, "gap_is_direct": true, "least_direct_gap_eV": 2.9, "density_g_per_cm3": 4.4, "volume_Å3_per_atom": 14.0, "magnetic_order": "none", "dimensions_of_bonding": 3, "is_polar": false, "nearest_neighbours_Å": {"As–F": 1.74, "Ag–F": 2.48}, "neighbours": {"Ag": "6 F at 2.48 Å [AgF₆ octahedron]", "As": "6 F at 1.74 Å [AsF₆ octahedron]", "F": "1 As at 1.74 Å and 1 Ag at 2.48 Å (As–F–Ag 130°)"}, "lowest_mixture_of_other_formulas": [{"formula": "Ag(AsF6)2", "space_group": "P-1", "share_of_atoms": 0.703, "formation_energy_eV_per_atom": -2.079, "structure_is_by_analogy": true}, {"formula": "As2F8", "space_group": "P2_1/m", "share_of_atoms": 0.156, "formation_energy_eV_per_atom": -2.247, "structure_is_by_analogy": true}, {"formula": "Ag5F4", "space_group": "C2/m", "share_of_atoms": 0.141, "formation_energy_eV_per_atom": -1.064, "structure_is_from": "our own calculations"}], "energy_above_that_mixture_meV_per_atom": -116}, "notes_on_the_results": {"notes": ["Through its 6 F, Ag shares corners with 6 As. Through its 6 F, As shares corners with 6 Ag.", "Another structure of this formula, one from the Materials Project in space group Fm-3m, lies 25 meV per atom above the crystal.", "The relaxed crystal is itself among the listed phases, one from Alexandria.", "No moments survive from a start with parallel spins.", "The band gap is direct, at Γ."]}, "run_times": {"relaxation_and_ground_state": ["The learned potential PET-MAD, first guess at the structure, which DFT may not use (8 atoms): 11 s on 4 vCPUs (Intel Xeon).", "r²SCAN single point (8 atoms, 98 k-points, spin-polarised): 6 s on 4 vCPUs (AMD EPYC).", "r²SCAN relaxation (8 atoms, 98 k-points, 8 steps): 8 s on 4 vCPUs (AMD EPYC).", "r²SCAN relaxation (8 atoms, 7×7×7 k-mesh, 2 steps): 6 s on 16 vCPUs (AMD EPYC).", "r²SCAN single point with band energies, 2 runs (8 atoms, 98 k-points): 8 s (bands at 42 k-points) and 9 s (bands at 90 k-points) on 4 vCPUs (AMD EPYC).", "Together these used 4.4 vCPU-minutes."]}}